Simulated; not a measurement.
{"formula": "UCoAl4", "space_group": "P-62m", "property": "vacancy", "of": {"defect": "Al vacancy", "site": ["Al", "3f", 0.7446, 0, 0], "charge": 0}, "method": {"name": "r²SCAN supercell, relaxed in a fixed cell", "program": "dft", "known_error": "In 25 pure metals the vacancy's energy was 0.3 eV from the measured one on average and up to 1.1 eV off; no alloy or metallic compound was checked, and of magnetic compounds only two oxides, whose O vacancies were 0.3 and 0.9 eV too high."}, "notes": ["It is in an antiferromagnetic supercell of 108 atoms that repeats every 12.3 Å.", "In the compound the chemical potential of Al is at most its element's, and wherever it is lower, the vacancy costs less by as much.", "An element's sites are numbered in the order in which the structure lists them.", "The values leave out spin–orbit coupling.", "The remaining notes are on the crystal's structure and ground state.", "r²SCAN puts the magnetic metals Cr, Fe and Co too low in energy beside many of their compounds, so one that has been made can seem unstable, most of all where that element is among its competing phases.", "A partly filled 5f shell has several states in r²SCAN, and a calculation can end in one that is up to 0.1 eV per atom above the lowest, with another gap and another ranking of the magnetic orders. In our tests, r²SCAN's volumes for metals with moments on uranium ran from 4% too small to 7% too large.", "DFT can miss strong correlation in the 5f bands of uranium, so the real states at the Fermi level may be quite different.", "r²SCAN can give a metal moments that are too large, or that the real one lacks, and can choose the wrong order."], "caution": "Some of these results are doubtful; see the notes after them.", "structure": {"cell": {"a": 9.13, "c": 4.103}, "sites": [["U", "3f", 0.4062, 0, 0], ["Co", "1a", 0, 0, 0], ["Co", "2c", "1/3", "2/3", 0], ["Al", "3f", 0.7446, 0, 0], ["Al", "3g", 0.1663, 0, 0.5], ["Al", "6k", 0.1845, 0.7039, 0.5]], "relaxed_in": "r²SCAN", "starting_structure": "a measured one from the Crystallography Open Database"}, "values": {"formation_energy_with_its_atom_put_in_its_element_eV": 1.56, "element_as": "fcc Al (space group Fm-3m)", "change_of_net_moment_muB": 0.2}, "ground_state": {"method": "r²SCAN", "program": "dft", "energy_above_hull_meV_per_atom": 25, "magnetic_order": "antiferromagnetic"}, "notes_on_the_results": {"notes": ["Of the sites that DFT relaxed, the cheapest is Al1.", "Relaxing moves the nearest atoms: 1 Co by 0.01 Å outwards; 4 Al by 0.04 Å inwards.", "The vacancy is set against the supercell relaxed without it, which lies 0.14 eV under the undistorted crystal. A learned potential (PET-OMat) gave DFT its first guesses, and found no other low minimum by pushing the atoms around this vacancy. Also relaxed: Al2, 0.13 eV higher (its largest move is Al's 0.26 Å). The calculation didn't finish for Al3, which might be lower.", "The supercell may have ended in another state of the 5f electrons than the perfect crystal, which would shift this energy.", "The remaining notes are on the crystal's structure and ground state.", "The ground state's moments on uranium are the spins alone, without the orbital moments that spin–orbit coupling brings. The real moments on uranium, and their order, may be quite different, and in many such metals they vanish."]}, "run_times": {"this_property": ["The learned potential PET-OMat, relaxations of a supercell with a vacancy (107 atoms, 3 defect positions): 1.8 min on 16 vCPUs (AMD EPYC).", "r²SCAN relaxation in a fixed cell, with its SCF unconverged (107 atoms, 3×3×3 k-mesh, spin-polarised, 2 steps): 92 min on 16 vCPUs (AMD EPYC).", "r²SCAN relaxation in a fixed cell (107 atoms, 3×3×3 k-mesh, spin-polarised, 7 steps): 3.5 h on 32 vCPUs (AMD EPYC).", "r²SCAN relaxation in a fixed cell, 2 runs (3×3×3 k-mesh, spin-polarised): 85 min (108 atoms, 5 steps) and 6.1 h (107 atoms, 13 steps) on 16 vCPUs (AMD EPYC).", "r²SCAN relaxation in a fixed cell, unfinished (107 atoms, 3×3×3 k-mesh, spin-polarised): 11 h on 16 vCPUs (AMD EPYC).", "r²SCAN single point, 3 runs (spin-polarised): from 60 s (36 atoms, 81 k-points) to 57 min (107 atoms, 3×3×3 k-mesh) on 16 vCPUs, summing to 63 min.", "r²SCAN single point, 4 runs (spin-polarised): from 87 min (108 atoms, 108 k-points) to 2.4 h (107 atoms, 3×3×3 k-mesh) on 32 vCPUs, summing to 7.4 h.", "r²SCAN single point, with its SCF unconverged (107 atoms, 3×3×3 k-mesh, spin-polarised): 56 min on 16 vCPUs (AMD EPYC).", "Together these used 702 vCPU-hours.", "Its runs, timed or not, include those on the perfect crystal, but not any shared ones behind its element's energy."]}}